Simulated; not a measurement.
{"formula": "Ti2CrGe6", "space_group": "C222", "property": "electric field gradients and quadrupole couplings", "method": {"name": "r²SCAN", "program": "dft", "known_error": "In our tests on 74 crystals, none a known magnet or with a U, 83 quadrupole couplings lay typically 10% from the measured ones, but small ones can be far off, and in four salts with nearly degenerate d orbitals Fe's Mössbauer splittings were mostly 1.6 to 3 times too large."}, "notes": ["The gradients are for atoms at rest. Vzz is the tensor's principal value of largest size. A coupling is the size of eQVzz/h, for the isotope's tabulated quadrupole moment Q (Stone, IAEA, INDC(NDS)-0833, 2021). A site's number counts its element's sites in the structure's order.", "The gradients are those of the magnetic state, whose order, uneven filling of the orbitals or slight distortion can give a site a gradient or an asymmetry that the structure's symmetry forbids. Where it makes a site's atoms differ, the largest is given. An NQR line leaves out the hyperfine field of that order, which would split it.", "The remaining notes are on the crystal's structure and ground state.", "r²SCAN puts the magnetic metals Cr, Fe and Co too low in energy beside many of their compounds, so one that has been made can seem unstable, most of all where that element is among its competing phases.", "r²SCAN can give a metal moments that are too large, or that the real one lacks, and can choose the wrong order."], "caution": "Some of these results are doubtful; see the notes after them.", "values": {"sites": {"Ti": {"Vzz_1e21_V_per_m2": 1.21, "asymmetry": 0.01, "Vzz_axis": "at 88° to its shortest bond (to Ge)", "isotope": "49Ti", "quadrupole_coupling_size_MHz": 7.2, "highest_NQR_line_MHz": 1.54}, "Cr": {"Vzz_1e21_V_per_m2": -0.55, "asymmetry": 0.38, "isotope": "53Cr", "quadrupole_coupling_size_MHz": 2.0, "highest_NQR_line_MHz": 1.03}, "Ge1": {"Vzz_1e21_V_per_m2": -12.2, "asymmetry": 0.16, "isotope": "73Ge", "quadrupole_coupling_size_MHz": 57.7, "highest_NQR_line_MHz": 9.6}, "Ge2": {"Vzz_1e21_V_per_m2": -5.84, "asymmetry": 0.92, "isotope": "73Ge", "quadrupole_coupling_size_MHz": 27.7, "highest_NQR_line_MHz": 4.28}}}, "structure": {"cell": {"a": 4.876, "b": 8.531, "c": 6.717}, "sites": [["Ti", "4k", 0.25, 0.25, 0.6657], ["Cr", "2a", 0, 0, 0], ["Ge", "4g", 0, 0.3293, 0], ["Ge", "8l", 0.2475, 0.418, 0.3307]], "relaxed_in": "r²SCAN", "starting_structure": "a calculated one from the Alexandria database"}, "ground_state": {"method": "r²SCAN", "program": "dft", "energy_above_hull_meV_per_atom": 106, "magnetic_order": "antiferromagnetic"}, "notes_on_the_results": {"notes": ["Among the atoms of Ti, Vzz lies along 2 different directions.", "At Cr, Ge1 and Ge2, a coarser mesh of k-points may change the gradient by up to a quarter, or by 0.04 × 10²¹ V/m² where it is small.", "Where the asymmetry is near 1, Vzz's sign and axis say little."]}, "run_times": {"this_property": ["r²SCAN single point with electric field gradients, 2 runs (18 atoms, spin-polarised): 2.9 min (320 k-points) and 6.3 min (720 k-points) on 16 vCPUs (Intel Xeon)."]}}